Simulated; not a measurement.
{"formula": "LaCo2B2", "space_group": "I4/mmm", "property": "electron–phonon coupling and superconductivity", "method": {"name": "Harmonic phonons and their coupling to the electrons by linear response in r²SCAN, without spin–orbit coupling, and then the isotropic Eliashberg equations, with an assumed μ* of 0.13, the conventional value (arXiv:cond-mat/9604124), which we take at the phonons' root mean square energy", "program": "dft", "known_error": "In our tests on 39 superconductors it gave 0.3 to 5.5 times the measured transition temperature, and typically 1.3 times, on 20 its λ was typically 1.5 times the value inferred from experiment, and a few metals that hardly superconduct, or don't, got transitions of up to 12 K."}, "notes": ["The mesh of phonons stands for a supercell 14 Å wide. The electrons' smearing of 0.4 eV, with which the phonons were calculated, can hide a weak charge-density wave. For the sums over the Fermi surface, the phonons and their coupling were interpolated onto a much denser mesh.", "The anisotropic transition temperature is from equations that let the gap vary over the Fermi surface, and follow the density of states away from the Fermi level.", "A transition temperature of zero means that none was found down to 0.1 K."], "caution": "The crystal's structure or ground state is in some doubt; see the notes after the results.", "values": {"electron_phonon_coupling_lambda": 0.34, "lambda_by_the_element_that_moves": {"La": 0.14, "Co": 0.1, "B": 0.1}, "three_lowest_branches_share_of_lambda_percent": 43, "most_strongly_coupled_share_of_the_zone_that_gives_half_of_lambda_percent": 44, "superconducting_temperature_K": 0.0, "superconducting_temperature_at_other_mu_star_K": {"0.10": 0.32, "0.16": 0}, "superconducting_temperature_anisotropic_K": 0.19, "sommerfeld_coefficient_with_phonon_enhancement_mJ_per_K2_per_mol_of_formula_units": 6.3, "states_of_both_spins_at_fermi_level_per_eV_per_atom": 0.4, "plasma_energy_eV": 3.8, "root_mean_square_fermi_speed_1e6_m_per_s": 0.43, "coupling_weighted_logarithmic_mean_phonon_energy_meV": 24, "coupling_weighted_root_mean_square_phonon_energy_meV": 38, "lambda_times_mean_square_phonon_energy_meV2": 490, "phonon_energy_below_which_half_of_lambda_lies_meV": 20, "highest_phonon_energy_meV": 80}, "structure": {"cell": {"a": 3.58, "c": 10.291}, "sites": [["La", "2a", 0, 0, 0], ["Co", "4d", 0, 0.5, 0.25], ["B", "4e", 0, 0, 0.3307]], "relaxed_in": "r²SCAN", "starting_structure": "a calculated one from the Materials Project"}, "ground_state": {"method": "r²SCAN", "program": "dft", "energy_above_hull_meV_per_atom": 0, "magnetic_order": "none"}, "notes_on_the_results": {"notes": ["With an eighth of the points on the mesh for the Fermi surface, λ comes out within 1%. The full mesh's density of states is within 3% of the converged one. The phonons' own mesh wasn't refined. At q = (0.5, 0, 0.5) in the reciprocal axes of the cell that is given, where a distortion would double the primitive cell, the phonons are merely interpolated, so an instability there could be missed.", "The remaining notes are on the crystal's structure and ground state.", "Learned potentials relaxed some other structures of this formula and put them higher, and DFT didn't calculate them, so one may still be lower."]}, "run_times": {"this_property": ["r²SCAN single point, 2 runs (5 atoms): 5 s (147 k-points) and 8 s (1,600 k-points) on 4 vCPUs (AMD EPYC).", "r²SCAN relaxation (5 atoms, 576 k-points, 2 steps): 7 s on 4 vCPUs (AMD EPYC).", "r²SCAN DFPT electron–phonon coupling with its ground state, Boltzmann resistivity and Eliashberg equations (5 atoms, 256 k-points, 32-point q-mesh, 6,912-point fine k- and q-mesh): 26 min on 16 vCPUs (AMD EPYC).", "Together these used 6.9 vCPU-hours."]}}